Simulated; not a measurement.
{"formula": "RbCdHfF7", "space_group": "Cmcm", "property": "effective masses", "method": {"name": "r²SCAN without spin–orbit coupling or phonons, as the bare bands' conductivity masses, averaged over each edge's carriers at 300 K", "program": "The DFT code and BoltzTraP2 26.3.1", "known_error": "We have no test on bands as narrow as its holes', whose masses depend strongly on the functional, and whose real carriers often hop as small polarons, while in our tests the electrons' masses of 12 semiconductors were 8% off HSE06's."}, "notes": ["A carrier's mass is the harmonic mean over directions.", "The distance to the next band is the least at one k-point, among the states within 0.1 eV of the edge.", "A density-of-states mass gives the effective density of states at 300 K, and can lie under the conductivity mass where a band isn't parabolic.", "Values are capped at 50 mₑ. A heavier mass is only rough, and the interpolation's noise can make it far too light.", "The remaining notes are on the crystal's structure and ground state.", "The gap of a halide in r²SCAN is typically 25 to 35% too narrow, by our tests."], "values": {"electron_mass_mₑ": 0.59, "electron_masses_by_direction_mₑ": {"along c": 0.58, "along a": 0.59, "along b": 0.62}, "electron_density_of_states_mass_mₑ": 0.59, "effective_density_of_conduction_states_at_300_K_per_cm3": 1.1e+19, "conduction_bottom_at": "Γ", "distance_to_the_next_conduction_band_eV": 0.98, "hole_mass_mₑ": 20, "hole_masses_by_direction_mₑ": {"along a": 14, "along b": 14, "along c": "over 50"}, "hole_density_of_states_mass_mₑ": 17, "effective_density_of_valence_states_at_300_K_per_cm3": 1.8e+21, "valence_top_at": "Γ", "distance_to_the_next_valence_band_eV": 0.0}, "structure": {"cell": {"a": 6.805, "b": 11.065, "c": 8.504}, "sites": [["Rb", "4a", 0, 0, 0], ["Cd", "4c", 0, 0.3084, 0.25], ["Hf", "4c", 0, 0.694, 0.25], ["F", "4c", 0, 0.5106, 0.25], ["F", "8f", 0, 0.2954, 0.5142], ["F", "8g", 0.1768, 0.8492, 0.25], ["F", "8g", 0.2058, 0.142, 0.25]], "relaxed_in": "r²SCAN", "starting_structure": "a calculated one from the Materials Project"}, "ground_state": {"method": "r²SCAN", "program": "dft", "energy_above_hull_meV_per_atom": 0, "magnetic_order": "none"}, "notes_on_the_results": {"notes": ["Holes, whose edge lies at Γ: 13.8 mₑ along a, 14.1 along b and 280 along c, with a harmonic mean of 20.4. Their density-of-states mass, with all bands and valleys, is 17.4 mₑ. At the edge's own wavevector, the next band lies 0.02 eV lower. Among the states within 0.1 eV of the edge, that vertical distance falls to zero."]}, "run_times": {"this_property": ["r²SCAN single point with band energies, 5 runs (20 atoms, 36 k-points): from 6 s (bands at 91 k-points) to 39 s (bands at 320 k-points) on 16 vCPUs, summing to 75 s.", "BoltzTraP2, band interpolation and Boltzmann transport (20 atoms, 5 bands, 189 irreducible k-points): 2 s on 4 vCPUs (AMD EPYC).", "Together these used 20 vCPU-minutes."]}}